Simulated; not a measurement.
{"formula": "HgAl2Se4", "space_group": "I-4", "property": "lattice thermal conductivity", "of": {"temperature_K": 300}, "method": {"name": "the phonons' Boltzmann equation with three-phonon, four-phonon and isotope scattering, and wave-like tunnelling between branches, on forces from r²SCAN", "program": "The DFT code, phono3py 4.13 and FourPhonon 1.3, with our own scripts for the force constants", "known_error": "In our test of r²SCAN near 300 K on 44 crystals that are bonded in three dimensions, it lay typically 13% above single crystals' measured values and 50% above polycrystals', and one in ten was off by a factor of 2."}, "notes": ["The conductivity is a mean over directions, for the perfect lattice as it is at 0 K, whether or not that survives to this temperature.", "The force constants were fitted to the forces in 206 randomly displaced supercells, with Born charges found by perturbation theory with r²SCAN.", "The strongest bonds set the cubic forces' share, which says little of a loosely held atom.", "The carriers' medians are weighted by the heat that each mode carries, and that of the free path needn't be the product of the other two. These medians follow whichever modes still carry the heat, so more scattering can raise them.", "Branches are counted from the lowest at each wavevector.", "The phonons' mesh has 1,694 wavevectors, and a listed mode's share of the heat is that of all its equivalent wavevectors together. The modes nearest Γ also stand for the longer waves that the mesh misses, so their shares, and those of the lowest frequencies, depend on the mesh. The four-phonon rates are sampled at random, so the lifetime and share of a mode that is scattered mostly that way can be far off.", "Tunnelling between branches is in the conductivity, and is left out of the shares of the heat and of the medians.", "Wavevectors q are in the reciprocal axes of the conventional cell.", "The values leave out spin–orbit coupling.", "The remaining notes are on the crystal's structure and ground state.", "The gap in r²SCAN is typically 20 to 30% too narrow, by our tests.", "With spin–orbit coupling a gap in r²SCAN is usually too narrow, so it needn't be nearer the real one than the gap without."], "caution": "The crystal's structure or ground state is in some doubt; see the notes after the results.", "values": {"conductivity_W_per_m_K": 2.1, "conductivity_by_axis_W_per_m_K": {"a": 2.1, "b": 2.1, "c": 2.0}, "isotopically_pure_conductivity_W_per_m_K": 2.1, "conductivity_in_100_nm_grains_W_per_m_K": 1.1, "frequency_below_which_heat_is_carried_in_100_nm_grains_cm-1": {"50%": 35, "90%": 105}, "percent_of_heat_by_the_lowest_three_branches_in_100_nm_grains": 61, "lattice_thermal_diffusivity_mm2_per_s": 1.4, "isochoric_heat_capacity_MJ_per_m3_K": 1.46, "heat_carriers": {"median_free_path_nm": 110, "median_speed_km_per_s": 1.8, "median_lifetime_ps": 47, "percent_of_heat_capacity_that_carries_half_the_heat": 0.24}, "frequency_below_which_heat_is_carried_cm-1": {"50%": 21, "90%": 80}, "percent_of_heat_by_frequency_cm-1": {"0 to 20": 48, "20 to 40": 29, "40 to 60": 5, "60 to 80": 8, "80 to 100": 4, "100 to 120": 2, "over 120": 4}, "percent_of_heat_by_branch": {"1": 31, "2": 23, "3": 25, "4": 5, "5": 3, "6": 5, "7 to 21": 8}, "modes_that_carry_the_most_heat": [{"branch": 1, "at": "q = (1/11, 0, 0)", "equivalent_wavevectors": 4, "frequency_cm-1": 10, "speed_km_per_s": 2.1, "lifetime_ps": 330, "percent_of_heat": 7.5}, {"branch": 3, "at": "q = (1/11, 0, 0)", "equivalent_wavevectors": 4, "frequency_cm-1": 17, "speed_km_per_s": 3.1, "lifetime_ps": 130, "percent_of_heat": 6.8}, {"branch": 3, "at": "q = (0, 0, 1/7)", "equivalent_wavevectors": 2, "frequency_cm-1": 14, "speed_km_per_s": 3.2, "lifetime_ps": 230, "percent_of_heat": 4.8}, {"branch": 2, "at": "q = (1/11, 0, 0)", "equivalent_wavevectors": 4, "frequency_cm-1": 12, "speed_km_per_s": 2.2, "lifetime_ps": 180, "percent_of_heat": 4.5}, {"branch": 1, "at": "q = (1/11, 0, 1/7)", "equivalent_wavevectors": 8, "frequency_cm-1": 10, "speed_km_per_s": 1.5, "lifetime_ps": 210, "percent_of_heat": 4.1}, {"branch": 3, "at": "q = (1/11, 0, 1/7)", "equivalent_wavevectors": 8, "frequency_cm-1": 24, "speed_km_per_s": 3.2, "lifetime_ps": 46, "percent_of_heat": 3.9}, {"branch": 2, "at": "q = (1/11, 0, 1/7)", "equivalent_wavevectors": 8, "frequency_cm-1": 17, "speed_km_per_s": 2.3, "lifetime_ps": 80, "percent_of_heat": 3.5}, {"branch": 2, "at": "q = (1/11, 1/11, 1/7)", "equivalent_wavevectors": 8, "frequency_cm-1": 16, "speed_km_per_s": 1.7, "lifetime_ps": 110, "percent_of_heat": 2.4}], "heat_capacity_weighted_anharmonic_linewidth_percent_of_frequency": 2.1, "cubic_forces_at_classical_thermal_displacements_percent_of_harmonic": 19, "four_phonon_percent_of_heat_carrying_phonons_scattering": 15, "tunnelling_percent_of_conductivity": 3}, "structure": {"cell": {"a": 5.811, "c": 10.819}, "sites": [["Hg", "2a", 0, 0, 0], ["Al", "2b", 0, 0, 0.5], ["Al", "2c", 0, 0.5, 0.25], ["Se", "8g", 0.2279, 0.2307, 0.6377]], "relaxed_in": "r²SCAN", "starting_structure": "a measured one from the Crystallography Open Database"}, "ground_state": {"method": "r²SCAN", "program": "dft", "energy_above_hull_meV_per_atom": 0, "magnetic_order": "none"}, "notes_on_the_results": {"notes": ["The conductivity would be 18% higher without four-phonon scattering, and unchanged in the relaxation-time approximation.", "Our own correction for the longest sound waves, which phono3py's mesh samples poorly, gives 18% of the conductivity.", "The grains' walls are taken to scatter every phonon. The conductivity in grains includes 0.07 W/(m K) of tunnelling, which was calculated again with the walls' scattering added to the modes' widths.", "Tunnelling isn't calculated again for the mean values without four-phonon scattering and with one isotope of each element, but is held at 0.07 W/(m K).", "By the fitted force constants, the lowest optical mode at Γ is 50 cm⁻¹, moving the atoms mostly perpendicular to c, with 48% of its kinetic energy on Se and 46% on Hg; and the lowest mode of the waves that double the cell, at q = (1/2, 0, 1/2), is 32 cm⁻¹, moving the atoms mostly along c, with 73% of its kinetic energy on Hg and 24% on Se. Under 40 cm⁻¹ the fit can be off by tens of cm⁻¹, and can hide a weak instability. A mode can be low because its atoms are heavy, so these shares needn't show which atom is held most loosely.", "A separate calculation of its harmonic spectrum, by frozen waves, found no imaginary mode at its own wavevectors.", "The remaining notes are on the crystal's structure and ground state.", "Learned potentials relaxed some other structures of this formula and put them higher, and DFT didn't calculate them, so one may still be lower."]}, "run_times": {"this_property": ["Drawing of randomly displaced supercells: 2 s on 4 vCPUs (AMD EPYC).", "r²SCAN single point, 54 runs: from 7 s (35 atoms, 9 k-points) to 15 s (35 atoms, 12 k-points) on 16 vCPUs (AMD EPYC), summing to 9.6 min.", "r²SCAN single point, 156 runs: from 12 s (21 atoms, 9 k-points) to 46 s (35 atoms, 2×2×2 k-mesh) on 4 vCPUs (AMD EPYC), summing to 62 min.", "r²SCAN DFPT permittivity and Born charges with their ground state (7 atoms, 75 k-points, 7×7×7 k-mesh for the density and further k-points of its own for the field's response): 35 s on 16 vCPUs (AMD EPYC).", "phono3py and FourPhonon, phonon Boltzmann transport with three-phonon scattering and randomly sampled four-phonon processes, after a fit of force constants to given forces (7 atoms, 1,694 three-phonon q-points): 4.6 min on 16 vCPUs (Intel Xeon).", "Together these used 8.1 vCPU-hours."]}}